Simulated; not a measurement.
{"series": "Silicides of one structure (C49) with 67% Si", "what_changes": "the metal", "about": "These values are gathered from the members' own records, and the series may have further members that aren't given here. A pair of members is compared in the methods that have both. The methods disagree on it if two put it in opposite orders, each by more than any stated margin, and it's otherwise too close to tell if one is within that margin. Signs are counted likewise. A percentage is null where the mean size is within the margin. Agreement between methods doesn't show that they're right.", "quantities": [{"quantity": "the mean ρλ at 295 K, in 1e-16 Ω m²", "methods_and_checks": ["Plane-wave PAW DFT in our DFT code, on perfect crystals, each at its functional's own 0 K lattice."], "members": [{"member": "Cu (fcc), as the reference", "r²SCAN": 6.57, "PBEsol": 6.52, "RPBE": 6.92, "r²SCAN with spin–orbit coupling": 6.58, "LAK": 6.59, "TASK": 6.57, "HSE06": 6.58, "r²SCAN in VASP": 6.57}, {"member": "HfSi2 (C49)", "r²SCAN": 22.3, "PBEsol": 22.7, "RPBE": 21.4, "r²SCAN with spin–orbit coupling": 22.5, "LAK": 21.6, "TASK": 23.1, "HSE06": 22.3}, {"member": "TiSi2 (C49)", "r²SCAN": 22.7, "PBEsol": 21.2, "RPBE": 23.6, "r²SCAN with spin–orbit coupling": 22.8, "LAK": 22.6, "TASK": 22.9, "HSE06": 23.4}, {"member": "ZrSi2 (C49)", "r²SCAN": 24.1, "PBEsol": 24.6, "RPBE": 24.0, "r²SCAN with spin–orbit coupling": 24.2, "LAK": 24.2, "TASK": 24.9, "HSE06": 24.2}], "agreement": {"margin": 0.05, "PBEsol against r²SCAN": {"on_each_member's_sign": {"agree": 4, "disagree": 0}, "on_each_pair's_order": {"agree": 5, "disagree": 1}, "mean_difference": -0.163, "mean_absolute_difference_as_percent_of_the_mean_size": 3.2, "mean_absolute_difference_in_changes_between_members_as_percent_of_their_mean_size": 12.2}, "RPBE against r²SCAN": {"on_each_member's_sign": {"agree": 4, "disagree": 0}, "on_each_pair's_order": {"agree": 6, "disagree": 0}, "mean_difference": 0.0625, "mean_absolute_difference_as_percent_of_the_mean_size": 3.0, "mean_absolute_difference_in_changes_between_members_as_percent_of_their_mean_size": 11.0}, "r²SCAN with spin–orbit coupling against r²SCAN": {"on_each_member's_sign": {"agree": 4, "disagree": 0}, "on_each_pair's_order": {"agree": 6, "disagree": 0}, "mean_difference": 0.102, "mean_absolute_difference_as_percent_of_the_mean_size": 0.5, "mean_absolute_difference_in_changes_between_members_as_percent_of_their_mean_size": 1.1}, "LAK against r²SCAN": {"on_each_member's_sign": {"agree": 4, "disagree": 0}, "on_each_pair's_order": {"agree": 6, "disagree": 0}, "mean_difference": -0.17, "mean_absolute_difference_as_percent_of_the_mean_size": 1.2, "mean_absolute_difference_in_changes_between_members_as_percent_of_their_mean_size": 4.8}, "TASK against r²SCAN": {"on_each_member's_sign": {"agree": 4, "disagree": 0}, "on_each_pair's_order": {"agree": 5, "disagree": 1}, "mean_difference": 0.45, "mean_absolute_difference_as_percent_of_the_mean_size": 2.4, "mean_absolute_difference_in_changes_between_members_as_percent_of_their_mean_size": 5.7}, "HSE06 against r²SCAN": {"on_each_member's_sign": {"agree": 4, "disagree": 0}, "on_each_pair's_order": {"agree": 6, "disagree": 0}, "mean_difference": 0.202, "mean_absolute_difference_as_percent_of_the_mean_size": 1.1, "mean_absolute_difference_in_changes_between_members_as_percent_of_their_mean_size": 4.1}}}, {"quantity": "the bulk's mean phonon-limited resistivity at 295 K, in µΩ cm", "methods_and_checks": [{"for": ["Cu (fcc), as the reference"], "about": "Plane-wave PAW DFT in our DFT code, on perfect crystals, each at its functional's own 0 K lattice. The linearised Boltzmann equation was solved with harmonic phonons and their couplings from density-functional perturbation theory. It leaves out thermal expansion, anharmonicity, defects, and scattering by other electrons or by spins. A mean resistivity is that of the mean conductivity. A mean free path is the Fermi surface's ρλ over the resistivity, unless it's weighted by the current. This method passed its lab check on elemental metals. At room temperature the main method differed from the measured phonon-limited resistivities of 7 nonmagnetic cubic metals by 8% on average (6 too low), and gave no value for one hexagonal one. In the one magnet, whose scattering by spins it leaves out, it was 55% too low. It differed from less certain values for Ru by 13% on average (all too low)."}, {"for": ["HfSi2 (C49)", "TiSi2 (C49)", "ZrSi2 (C49)"], "about": "Plane-wave PAW DFT in our DFT code, on perfect crystals, each at its functional's own 0 K lattice. The linearised Boltzmann equation was solved with harmonic phonons and their couplings from density-functional perturbation theory. It leaves out thermal expansion, anharmonicity, defects, and scattering by other electrons or by spins. A mean resistivity is that of the mean conductivity. A mean free path is the Fermi surface's ρλ over the resistivity, unless it's weighted by the current. This method missed its lab check. At room temperature the main method differed from the measured phonon-limited resistivities of 10 compounds by a factor of 1.6 on average (7 too low). Studies of one compound can differ by 70%. It differed from 16 less certain values, most of which include defects' resistance, by a factor of 1.9 on average (15 too low)."}], "members": [{"member": "Cu (fcc), as the reference", "r²SCAN": 1.66, "PBEsol": 1.62, "RPBE": 1.87}, {"member": "HfSi2 (C49)", "r²SCAN": 16.3, "PBEsol": 15.5, "RPBE": 18.1, "r²SCAN with spin–orbit coupling": 17.6}, {"member": "TiSi2 (C49)", "r²SCAN": 17.0, "PBEsol": 15.5, "RPBE": 18.5}, {"member": "ZrSi2 (C49)", "r²SCAN": 16.4, "PBEsol": 15.3, "RPBE": 17.8, "r²SCAN with spin–orbit coupling": 16.6}], "agreement": {"margin": 0.05, "PBEsol against r²SCAN": {"on_each_member's_sign": {"agree": 4, "disagree": 0}, "on_each_pair's_order": {"agree": 4, "disagree": 1, "too_close_to_tell": 1}, "mean_difference": -0.86, "mean_absolute_difference_as_percent_of_the_mean_size": 6.7, "mean_absolute_difference_in_changes_between_members_as_percent_of_their_mean_size": 10.1}, "RPBE against r²SCAN": {"on_each_member's_sign": {"agree": 4, "disagree": 0}, "on_each_pair's_order": {"agree": 5, "disagree": 1}, "mean_difference": 1.23, "mean_absolute_difference_as_percent_of_the_mean_size": 9.6, "mean_absolute_difference_in_changes_between_members_as_percent_of_their_mean_size": 10.6}, "r²SCAN with spin–orbit coupling against r²SCAN": {"on_each_member's_sign": {"agree": 2, "disagree": 0}, "on_each_pair's_order": {"agree": 0, "disagree": 1}, "mean_difference": 0.75, "mean_absolute_difference_as_percent_of_the_mean_size": 4.6, "mean_absolute_difference_in_changes_between_members_as_percent_of_their_mean_size": 1100.0}}}, {"quantity": "the mean resistivity of a 10 nm square line with diffuse walls at 295 K, in µΩ cm", "methods_and_checks": ["Plane-wave PAW DFT in our DFT code, on perfect crystals, each at its functional's own 0 K lattice. Each film or square line is a flawless single crystal at 295 K, with the bulk's bands, and with walls that are assumed to scatter every electron diffusely. Grain boundaries, liners, surface states and confinement are left out, so the narrowest widths only show that model's limit. It's solved in the relaxation-time approximation, in which each state takes the transport time of the nearest patch of the Fermi surface in the bulk's full Boltzmann solution for scattering by phonons. A mean is over 192 evenly spread orientations, as for long grains in series. This model passed its lab check on elemental metals' films. With diffuse faces the main method differed from 16 measured rises in resistivity of thin single-crystal films, of 6 elemental metals and nearly all from one laboratory, by 39% on average (12 too low), where our limit for passing is 50%, and gave about half of the one magnet's. It differed from 12 less certain values by a factor of 1.5 on average. An earlier study of this model missed a stricter limit on more films. Lines are unchecked. No compound has a firm check."], "members": [{"member": "Cu (fcc), as the reference", "r²SCAN": 8.12, "PBEsol": 8.03, "RPBE": 8.68}, {"member": "HfSi2 (C49)", "r²SCAN": 47.6, "PBEsol": 46.5, "RPBE": 49.1, "r²SCAN with spin–orbit coupling": 50.2}, {"member": "TiSi2 (C49)", "r²SCAN": 49.1, "PBEsol": 45.2, "RPBE": 50.8}, {"member": "ZrSi2 (C49)", "r²SCAN": 48.1, "PBEsol": 47.0, "RPBE": 50.3, "r²SCAN with spin–orbit coupling": 48.4}], "agreement": {"margin": 0.2, "PBEsol against r²SCAN": {"on_each_member's_sign": {"agree": 4, "disagree": 0}, "on_each_pair's_order": {"agree": 4, "disagree": 2}, "mean_difference": -1.55, "mean_absolute_difference_as_percent_of_the_mean_size": 4.0, "mean_absolute_difference_in_changes_between_members_as_percent_of_their_mean_size": 9.3}, "RPBE against r²SCAN": {"on_each_member's_sign": {"agree": 4, "disagree": 0}, "on_each_pair's_order": {"agree": 6, "disagree": 0}, "mean_difference": 1.49, "mean_absolute_difference_as_percent_of_the_mean_size": 3.9, "mean_absolute_difference_in_changes_between_members_as_percent_of_their_mean_size": 4.1}, "r²SCAN with spin–orbit coupling against r²SCAN": {"on_each_member's_sign": {"agree": 2, "disagree": 0}, "on_each_pair's_order": {"agree": 0, "disagree": 1}, "mean_difference": 1.45, "mean_absolute_difference_as_percent_of_the_mean_size": 3.0, "mean_absolute_difference_in_changes_between_members_as_percent_of_their_mean_size": 460.0}}}]}